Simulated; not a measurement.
{"formula": "Na2MnGaF7", "space_group": "P3_121", "property": "magnetic ordering temperature, exchange couplings and magnons", "method": {"name": "r²SCAN+U (U = 1.7 eV on Mn) fit to collinear orders' energies, with a classical Monte Carlo", "program": "The DFT code and UppASD 6.0.2", "known_error": "On oxides and fluorides with a U it was mostly too low, and came within a quarter of the measured ordering temperature for 7 of 9 in our first test but only 1 of 11 in a second, where it gave 0.1 to 2 times the measured one, and it was far too high for a ferromagnetic iodide."}, "notes": ["These values belong to the calculated collinear order, which may well not be the real one, and another order would have others.", "The couplings are from the energies of collinear orders, with the relaxed crystal held. 13 runs were made, in cells of up to 132 atoms. The k-meshes have 6 to 9 points.", "The model leaves out anisotropy, which can hold a collinear order against a small gain.", "The Curie–Weiss temperature is much rougher than an ordering temperature, and can have the wrong sign where couplings compete.", "A coupling's neighbours are the number of such pairs that an atom of its first site has, on average.", "With the same couplings, quantum spins S would have mean-field and Curie–Weiss temperatures (S + 1)/S times as large as these classical ones.", "With a U the couplings and magnons may still be too strong. Classical spins order too low, which can hide that in the temperature.", "The remaining notes are on the crystal's structure and ground state.", "In our tests on five chlorides and bromides, the gap in r²SCAN with a U was up to 1.5 eV too narrow. We have tested no fluoride, whose gap may be several eV too narrow.", "r²SCAN+U can choose the wrong magnetic order, or give one to a crystal that really has none."], "caution": "Some of these results are doubtful; see the notes after them.", "structure": {"cell": {"a": 7.363, "c": 18.105}, "sites": [["Na", "3a", 0.1616, 0, "1/3"], ["Na", "3b", 0.137, 0, "5/6"], ["Na", "6c", 0.1026, 0.4943, 0.8354], ["Mn", "6c", 0.166, 0.5066, 0.3262], ["Ga", "3a", 0.6687, 0, "1/3"], ["Ga", "3b", 0.6849, 0, "5/6"], ["F", "6c", 0.0422, 0.6183, 0.9536], ["F", "6c", 0.0501, 0.2354, 0.0303], ["F", "6c", 0.0556, 0.205, 0.5501], ["F", "6c", 0.087, 0.7106, 0.5661], ["F", "6c", 0.1498, 0.5692, 0.2145], ["F", "6c", 0.1872, 0.5738, 0.6934], ["F", "6c", 0.2015, 0.4199, 0.4319]], "relaxed_in": "r²SCAN+U (U = 1.7 eV on Mn)", "starting_structure": "a measured one from the Crystallography Open Database"}, "values": {"neel_temperature_K": null, "mean_field_temperature_K": null, "curie_weiss_temperature_K": -20, "model_keeps_the_order": false, "magnon_bandwidth_meV": null, "mean_spins_with_what_they_induce_μB": {"Mn": 5.0}, "chief_couplings": [{"pair": "Mn–Mn", "distance_Å": 3.69, "neighbours": 2, "spins": "opposed", "J_meV": -2.36}, {"pair": "Mn–Mn", "distance_Å": 6.15, "neighbours": 1, "spins": "33% opposed", "J_meV": -0.03}, {"pair": "Mn–Mn", "distance_Å": 6.3, "neighbours": 1, "spins": "opposed", "J_meV": -0.06}, {"pair": "Mn–Mn", "distance_Å": 6.39, "neighbours": 2, "spins": "67% opposed", "J_meV": -0.11}, {"pair": "Mn–Mn", "distance_Å": 6.47, "neighbours": 1, "spins": "opposed", "J_meV": -0.07}, {"pair": "Mn–Mn", "distance_Å": 7.36, "neighbours": 2, "spins": "parallel", "J_meV": 0.0}]}, "ground_state": {"method": "r²SCAN+U", "program": "dft", "energy_above_hull_meV_per_atom": 15, "magnetic_order": "antiferromagnetic"}, "notes_on_the_results": {"notes": ["They are fitted to E = −Σ J e·e over pairs of unit vectors, so a positive J favours parallel spins. There are 7 couplings, out to 7.4 Å, which take in those of longer bonds. Of the couplings, 1 is too small to tell from none, and taken as none. The fit has no separate term for one bond within that reach, at 7.36 Å, so its coupling is either missing or taken in by others. The fit misses the energies by 0.00 meV per spin, where those energies span 5.1 meV per spin.", "All of one atom's couplings add up to: Mn +4.91 meV. In such a sum each counts as positive where it favours this order. In the model, parallel spins lie 5.0 meV per spin above this order, with the structure held.", "Cooled in UppASD, the model ends in another collinear order, 0.07 meV per spin below this order. That gain is 2.6% of the cooled state's energy. In that state the Mn–Mn pairs at 6.15 Å that are opposed in this order have a mean cosine of +1.00, and the Mn–Mn pairs at 6.39 Å that are parallel in this order have a mean cosine of −1.00.", "In a classical Monte Carlo (UppASD) the cooled state orders at 6.8 K, against 19 K in mean field. Since that state isn't the collinear order that was calculated, neither of its temperatures is given as a value.", "The remaining notes are on the crystal's structure and ground state.", "In rougher runs, whose k-points may differ, another magnetic order lies only 1.6 meV per Mn above the one that is given, and has a gap in r²SCAN+U that is about 0.4 eV narrower."]}, "run_times": {"this_property": ["r²SCAN+U single point, 13 runs (spin-polarised): from 23 s (66 atoms, 9 k-points) to 2.6 min (132 atoms, 6 k-points) on 16 vCPUs, summing to 16 min.", "UppASD, classical Heisenberg Monte Carlo temperature scan with the model's ground state (6 spins and 27 couplings per cell, supercells of some thousands of spins): 56 s on 16 vCPUs (AMD EPYC).", "Together these used 4.6 vCPU-hours."]}}